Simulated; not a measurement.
{"material": "amorphous B₇₄N₂₆ at 3.061 g/cm³", "family": "covalent amorphous films", "design": {"base": "B", "second": "N", "second_percent": 26, "third": null, "third_percent": 0, "fourth": null, "fourth_percent": 0, "packing": 102}, "nominal_atomic_percent": {"B": 74.0, "N": 26.0}, "method": "One cell of this glass, which learned potentials quenched from the melt and DFT then relaxed. One cell's values scatter about the glass's. Springs hindered gas molecules from forming while it was hot, and where there is Si they also hinder any O from bonding to C or H. The density is an input. So fast a quench leaves far more dangling bonds than a real film has, and the composition may really crystallise or unmix. VASP then calculated the cells in r²SCAN+rVV10 at one k-point, without spin. A cell counts as relaxed if no force is over 0.15 eV/Å. A learned potential proposes how the ions follow a strain or a field, and directions in which it slides are pinned. That can leave one cell's modulus a fifth too high. The moduli are Voigt's averages, an upper bound. Neighbours are counted within 0.4 Å of the sum of their covalent radii but not across four-membered rings, and their means are over the atoms other than hydrogen. The mean bond length averages each kind of bond's median, and leaves out bonds to hydrogen. The formation energy is from the elements' crystals and molecules, whose runs had their own cutoff and k-meshes, with no correction. The electrons' responses are plain r²SCAN's. The spectrum is of independent electrons on a finer mesh, with the empty bands raised by HSE06's shift. The index is at 633 nm, from ε∞ in a finite field, with that spectrum's dispersion. A defect's absorption can pull a cell's index below √ε∞.", "check_against_measurements": {"summary": "Against measurements on deposited films, at their measured densities, this method's mean error, and its root-mean-square error in a change, were: Young's modulus 15% high and 31% (9 cases, and 4 with no value); index 31% high and 76% (10 cases, and 7 with no value); dielectric constant κ 4% low and 23% (13 cases, and 1 with no value). Over amorphous materials of all sorts, they were 1% high and 2% for 50 bond lengths, and 1% high and 13% for 53 coordination numbers. The index did no better than predicting no change. No formation energy or thermal conductivity was compared.", "properties": {"Young's modulus": {"bar": "missed, with an error in a change of 31%, against a bar of 22% and 143% for predicting no change", "least_change_taken_as_resolved": "37%"}, "dielectric constant κ": {"bar": "missed, with an error in a change of 23%, against a bar of 15% and 40% for predicting no change", "least_change_taken_as_resolved": "27%"}, "mean bond length": {"bar": "missed, with an error in a change of 2.7% among films, against a bar of 2% and 22% for predicting no change", "least_change_taken_as_resolved": "4%"}, "mean coordination number": {"bar": "missed, with an error in a change of 13% (15% among films), against a bar of 10% and 69% for predicting no change", "least_change_taken_as_resolved": "17%"}}, "failed": {"refractive index": "an error in a change of 76%, against a bar of 3.5% and 18% for predicting no change"}}, "atoms_in_the_cell": {"B": 74, "N": 26}, "density_g_per_cm3": 3.061, "youngs_modulus_gpa": 602.833, "mean_coordination": 4.76, "mean_bond_length_angstrom": 1.657, "formation_energy_ev_per_atom": -0.334, "pressure_gpa": 16.612, "bulk_modulus_gpa": 334.377, "shear_modulus_gpa": 251.28, "hse06_gap_between_levels_at_gamma_ev": 1.053, "failures": ["It gave no response to a field. Its ε∞ was very uneven or far too large, as a level in the gap can make it, and is left out."], "structure_from_the_learned_potential": {"cubic_cell_side_angstrom": 8.579, "positions_angstrom": {"B": [[7.56, 6.439, 4.877], [7.997, 8.523, 2.002], [0.824, 1.498, 4.512], [2.353, 4.395, 8.214], [2.632, 6.971, 7.328], [0.367, 4.892, 3.147], [5.239, 0.375, 4.1], [8.153, 2.977, 6.327], [4.81, 0.294, 2.536], [4.94, 1.747, 1.744], [4.521, 3.064, 4.608], [5.981, 2.236, 7.283], [0.349, 5.332, 7.05], [2.752, 0.22, 5.37], [7.626, 6.897, 0.709], [3.322, 4.207, 5.01], [7.112, 8.533, 0.211], [0.343, 4.634, 1.607], [3.91, 7.801, 0.713], [1.483, 0.027, 0.31], [3.33, 1.457, 6.638], [6.699, 4.376, 7.945], [4.537, 5.02, 7.054], [1.686, 1.52, 6.79], [0.229, 1.424, 1.877], [8.032, 1.144, 8.072], [6.652, 6.891, 3.452], [5.576, 8.578, 5.775], [4.105, 6.518, 4.389], [5.232, 5.981, 3.11], [7.458, 4.657, 2.297], [4.919, 6.971, 5.891], [3.773, 6.641, 2.551], [1.064, 3.443, 2.879], [6.641, 5.987, 1.995], [4.942, 6.706, 8.432], [5.317, 3.441, 2.691], [5.858, 5.993, 4.709], [0.878, 7.697, 2.811], [6.376, 5.763, 0.313], [0.622, 7.43, 1.162], [6.26, 4.356, 5.371], [1.292, 6.048, 2.223], [6.597, 7.285, 6.13], [6.702, 2.45, 1.17], [7.184, 0.811, 5.651], [5.172, 4.524, 4.105], [1.782, 6.193, 5.158], [4.529, 3.336, 0.299], [4.941, 0.91, 7.015], [6.507, 8.542, 3.077], [4.653, 2.362, 6.148], [3.771, 0.797, 8.218], [5.037, 5.652, 1.386], [0.268, 3.417, 0.263], [4.725, 1.857, 3.402], [3.356, 3.332, 6.589], [2.17, 0.207, 2.696], [3.166, 4.384, 2.155], [6.122, 0.6, 1.451], [0.682, 5.934, 0.554], [7.426, 2.691, 3.72], [6.621, 7.179, 7.92], [6.449, 1.394, 4.153], [3.089, 2.309, 3.743], [8.187, 7.876, 3.945], [2.427, 2.321, 1.148], [5.413, 8.46, 8.498], [0.566, 8.095, 6.4], [8.438, 4.878, 4.762], [1.836, 3.684, 5.742], [0.665, 6.438, 3.92], [4.16, 8.105, 4.969], [8.058, 6.8, 6.681]], "N": [[3.628, 8.084, 2.161], [5.982, 3.083, 8.525], [2.81, 8.091, 8.387], [2.487, 3.137, 2.559], [8.13, 2.171, 0.704], [1.937, 7.517, 6.049], [2.71, 5.695, 2.243], [7.531, 3.647, 5.041], [8.515, 0.311, 5.062], [0.97, 2.454, 5.84], [4.145, 6.43, 7.111], [1.674, 1.079, 1.483], [0.234, 2.253, 3.291], [1.726, 3.227, 0.134], [4.513, 4.211, 1.574], [7.32, 1.791, 6.811], [1.677, 5.705, 7.984], [1.022, 4.949, 5.734], [3.863, 1.993, 0.693], [5.869, 4.611, 6.708], [2.236, 1.064, 4.102], [8.181, 4.041, 7.555], [6.78, 3.364, 2.464], [3.069, 5.608, 4.825], [0.81, 0.624, 7.596], [3.738, 4.125, 7.859]]}}, "structure_relaxed_by_dft": {"cubic_cell_side_angstrom": 8.579, "positions_angstrom": {"B": [[7.554, 6.416, 4.894], [8.034, 8.541, 1.983], [0.81, 1.451, 4.511], [2.316, 4.531, 8.274], [2.619, 6.992, 7.308], [0.447, 4.836, 3.079], [5.261, 0.355, 4.113], [8.11, 2.962, 6.287], [4.774, 0.318, 2.55], [4.917, 1.764, 1.74], [4.606, 3.051, 4.596], [5.959, 2.194, 7.301], [0.328, 5.344, 7.002], [2.748, 0.171, 5.34], [7.645, 6.868, 0.671], [3.278, 4.034, 5.022], [7.129, 8.503, 0.211], [0.519, 4.642, 1.382], [3.898, 7.812, 0.71], [1.481, 0.081, 0.306], [3.3, 1.43, 6.643], [6.651, 4.376, 7.893], [4.484, 5.031, 7.063], [1.671, 1.566, 6.785], [0.225, 1.445, 1.873], [8.02, 1.138, 8.058], [6.73, 6.902, 3.394], [5.592, 0.001, 5.785], [4.149, 6.43, 4.462], [5.336, 5.998, 3.052], [7.601, 4.511, 2.172], [4.938, 6.964, 5.928], [3.784, 6.675, 2.643], [1.163, 3.406, 3.139], [6.764, 5.898, 1.949], [4.94, 6.699, 8.477], [5.338, 3.439, 2.679], [5.894, 5.995, 4.707], [0.882, 7.717, 2.812], [6.383, 5.758, 0.276], [0.62, 7.49, 1.146], [6.234, 4.313, 5.359], [1.329, 6.101, 2.18], [6.619, 7.311, 6.132], [6.687, 2.436, 1.15], [7.162, 0.792, 5.653], [5.174, 4.548, 4.062], [1.798, 6.147, 5.131], [4.496, 3.348, 0.299], [4.902, 0.931, 6.968], [6.473, 8.525, 3.025], [4.562, 2.412, 6.15], [3.754, 0.792, 8.237], [5.1, 5.614, 1.389], [0.083, 3.477, 0.227], [4.784, 1.858, 3.413], [3.163, 3.232, 6.706], [2.159, 0.233, 2.697], [3.204, 4.405, 2.223], [6.11, 0.605, 1.466], [0.712, 6.055, 0.511], [7.429, 2.65, 3.723], [6.582, 7.195, 7.908], [6.435, 1.385, 4.163], [3.098, 2.367, 3.868], [8.213, 7.831, 3.954], [2.411, 2.39, 1.278], [5.419, 8.524, 8.487], [0.565, 8.086, 6.397], [8.402, 4.875, 4.707], [1.767, 3.634, 5.755], [0.759, 6.376, 3.813], [4.187, 8.085, 4.981], [8.07, 6.804, 6.685]], "N": [[3.611, 8.088, 2.17], [5.948, 3.077, 8.506], [2.8, 8.117, 8.384], [2.549, 3.13, 2.644], [8.11, 2.176, 0.675], [1.941, 7.514, 6.014], [2.759, 5.729, 2.237], [7.504, 3.629, 5.003], [8.501, 0.287, 5.059], [0.91, 2.407, 5.795], [4.137, 6.438, 7.132], [1.673, 1.138, 1.483], [0.256, 2.241, 3.308], [1.593, 3.571, 0.517], [4.522, 4.199, 1.574], [7.304, 1.782, 6.811], [1.688, 5.794, 7.93], [0.996, 4.924, 5.72], [3.822, 2.015, 0.699], [5.809, 4.604, 6.665], [2.256, 1.053, 4.11], [8.146, 4.031, 7.488], [6.808, 3.305, 2.442], [3.136, 5.492, 4.922], [0.818, 0.654, 7.586], [3.658, 4.127, 7.876]]}}, "run_times": ["melt and quenches on learned NEPs in LAMMPS, and an anneal on PET-MAD-S 1.6, 6 runs (100 atoms): 3,576 to 5,755 s each on 4 vCPUs (AMD EPYC, Intel Xeon).", "r²SCAN+rVV10 relaxation in VASP, 6 runs (100 atoms): 422 to 894 s each on 16 vCPUs (AMD EPYC).", "r²SCAN response to a field in VASP, 2 runs (100 atoms): 456 to 833 s each on 16 vCPUs (AMD EPYC, Intel Xeon).", "r²SCAN+rVV10 force constants in VASP, 2 runs (100 atoms): 329 to 568 s each on 16 vCPUs (AMD EPYC, Intel Xeon).", "r²SCAN+rVV10 elastic constants in VASP, 6 runs (100 atoms): 518 to 1,134 s each on 16 vCPUs (AMD EPYC, Intel Xeon).", "HSE06 levels in VASP, 4 runs (100 atoms): 51 to 63 s each on 16 vCPUs (AMD EPYC).", "r²SCAN optical spectrum in VASP, 4 runs (100 atoms): 129 to 245 s each on 16 vCPUs (AMD EPYC, Intel Xeon).", "r²SCAN response to a field in VASP, with no result, 2 runs: 976 to 2,942 s each on 16 vCPUs (AMD EPYC, Intel Xeon)."]}